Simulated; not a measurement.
{"material": "amorphous Sn₆₄W₂₀Al₁₆ oxide", "nominal_atomic_percent": {"Al": 5.13, "O": 67.95, "Sn": 20.51, "W": 6.41}, "how_its_cells_were_made": "The learned potential PET-MAD-S 1.6 cooled 6 melts of about 100 atoms (starting temperature 3300 to 3800 K) at 72 to 85 K/ps, with its pressure corrected to DFT's, to 45% of their starting temperature, and then to 300 K in a few ps. VASP, in r²SCAN+rVV10 without spin, then relaxed each glass's atoms and volume at 0 K. Springs kept the hot anions from pairing. So fast a quench leaves more disorder than a real glass has, and the composition may really crystallise or unmix.", "cell": "Number 6 of 6. One cell's values scatter about the glass's.", "atoms_in_the_cell": {"Al": 4, "O": 67, "Sn": 20, "W": 7}, "structure": {"method": "A learned potential's quench, last relaxed in r²SCAN+rVV10 by our DFT code.", "cubic_cell_side_angstrom": 10.794, "positions_angstrom": {"Al": [[1.59, 5.5, 6.56], [3.97, 4.02, 8.7], [2.17, 4.46, 4.0], [4.65, 10.05, 8.78]], "O": [[8.38, 6.6, 1.77], [9.91, 1.88, 6.47], [8.35, 7.74, 8.09], [6.24, 10.33, 8.13], [5.46, 5.93, 4.45], [6.58, 3.68, 4.58], [10.12, 8.36, 4.49], [3.8, 3.55, 4.69], [5.41, 9.68, 0.74], [1.48, 10.15, 1.1], [4.38, 5.71, 9.52], [5.51, 7.57, 2.42], [10.15, 1.86, 1.59], [3.24, 4.75, 2.47], [10.26, 8.28, 10.62], [4.17, 0.48, 10.02], [9.42, 3.04, 9.06], [7.26, 4.75, 9.8], [4.6, 8.32, 9.26], [7.84, 0.75, 4.81], [5.7, 4.08, 7.68], [4.57, 2.59, 1.98], [0.82, 4.17, 0.78], [3.33, 7.65, 0.8], [6.09, 4.9, 1.57], [4.59, 3.2, 10.27], [10.17, 0.34, 10.15], [7.72, 6.82, 5.44], [3.63, 2.52, 7.7], [8.84, 9.7, 6.06], [9.63, 3.16, 4.15], [1.34, 2.73, 3.25], [4.93, 1.11, 5.62], [1.5, 3.85, 5.68], [8.13, 4.23, 6.72], [2.31, 4.0, 9.7], [6.56, 7.04, 0.03], [7.76, 8.87, 3.22], [1.73, 9.34, 5.57], [0.06, 0.49, 4.12], [3.55, 10.21, 7.47], [9.68, 5.53, 10.36], [2.11, 1.78, 0.79], [9.61, 10.26, 2.1], [2.03, 9.26, 9.64], [8.65, 0.02, 8.16], [10.69, 8.88, 7.73], [6.44, 9.44, 5.7], [7.01, 1.16, 1.68], [0.15, 7.58, 2.06], [0.07, 6.42, 5.94], [7.17, 1.77, 6.96], [8.54, 4.02, 1.47], [2.22, 8.29, 3.17], [5.43, 6.85, 7.01], [1.29, 0.76, 8.36], [8.06, 9.58, 0.05], [7.14, 1.8, 9.94], [0.54, 5.13, 3.32], [3.23, 5.2, 7.42], [2.31, 6.08, 4.87], [0.57, 5.04, 8.05], [2.15, 1.22, 5.67], [1.45, 6.54, 10.13], [2.81, 0.2, 3.26], [2.47, 7.48, 7.51], [4.52, 8.85, 4.51]], "Sn": [[9.14, 10.14, 4.09], [10.17, 1.37, 8.4], [5.54, 1.66, 0.4], [9.41, 7.69, 6.4], [2.12, 0.38, 10.19], [6.34, 7.86, 4.27], [6.46, 5.26, 6.11], [9.22, 9.14, 9.19], [3.0, 3.6, 0.79], [7.44, 3.25, 8.5], [1.0, 0.86, 2.32], [0.46, 2.26, 5.1], [9.06, 8.41, 1.5], [5.14, 4.2, 3.22], [1.78, 9.4, 7.61], [8.13, 2.67, 5.36], [10.34, 3.74, 2.29], [1.38, 8.19, 0.55], [8.63, 0.76, 0.63], [0.7, 7.0, 3.99]], "W": [[7.29, 10.65, 6.7], [7.58, 5.36, 0.66], [3.64, 2.18, 5.97], [0.52, 5.07, 9.84], [5.13, 7.98, 0.73], [4.08, 6.84, 8.18], [2.91, 9.5, 4.24]]}}, "density": {"method": "The volume that VASP's r²SCAN+rVV10 gave after the learned potential's quench.", "known_error": "It was 4% from the measured density (root mean square) in 45 oxide glasses and dense films.", "g_per_cm3": 6.39}, "thermal_conductivity": {"method": "Calculated by the harmonic theory of Allen and Feldman, in r²SCAN+rVV10 without spin, by our plane-wave PAW DFT code. That relaxed the cell's atoms again at its volume, to 0.003 eV/Å, and found its force constants by perturbation theory, at 500 eV and Γ. They were interpolated to 4×4×4 wavevectors, with the long-ranged forces of the Born charges. A mode's diffusivity sums its couplings to the others by the heat flux, and we gave that sum's delta function a Gaussian's standard deviation of 1.2 meV, which is four spacings of the lower half of the modes. The modes have Bose–Einstein statistics, and the structure is frozen at every temperature. Anharmonicity, the long free paths of sound waves, any electrons' heat and a film's interfaces are left out.", "known_error": "It usually reads low, and it failed its check on films. For about 55 bulk oxide glasses at room temperature, it gave a median 0.8 of the measured value, and 0.65 to 1.1 for eight in ten. About a quarter of those were measured as diffusivities, which we multiplied by our own heat capacities. For 19 oxide and nitride films the median was 0.8 too, but that range was 0.5 to 1.6, and it predicted the changes between one laboratory's films no better than assuming none. In–Zn and In–Ga–Zn oxides read 0.45 to 0.75, and no oxide of Hf or Zr could be checked. Other temperatures are nearly unchecked, and the cold values can be much lower still, as Si₃N₄'s was at 100 K.", "at_300_k_w_per_m_k": 0.734, "along_x_y_and_z_at_300_k_w_per_m_k": [0.741, 0.667, 0.793], "by_temperature_w_per_m_k": {"100 K": 0.39, "150 K": 0.525, "200 K": 0.62, "250 K": 0.686, "300 K": 0.734, "400 K": 0.793, "500 K": 0.827, "600 K": 0.848}}, "dielectric_response": {"method": "Perturbation theory in r²SCAN+rVV10 by our DFT code, on a shifted 2×2×2 mesh, with the ions' part from the harmonic modes at Γ. One soft mode can dominate that part in a cell.", "known_error": "These weren't themselves checked against measurements. In 356 oxide cells both constants were a median 2% above those of a method in VASP, whose static constant erred by about 25% against measured oxides. That one was 1.6 to 1.8 times too high for five of nine films with much La or Zr, and only 0.4 to 0.6 of the four highest measured constants, those of Nb₂O₅, SrTa₂O₆, LaLuO₃ and a bismuth borate.", "electronic_dielectric_constant": 4.04, "static_dielectric_constant": 12.6, "mean_born_charges_e": {"Al": 3.29, "O": -2.02, "Sn": 4.23, "W": 5.36}}, "run_times": ["r²SCAN+rVV10 relaxation, perturbation theory with a field and Allen–Feldman sums in our DFT code (98 atoms): 629 s on 16 vCPUs (AMD EPYC)."]}